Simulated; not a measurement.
{"formula": "NaLiIn2Te4", "space_group": "I-4", "property": "refractive index and optical absorption", "method": {"name": "r²SCAN+rVV10 by independent particles, moved to HSE06's gap, without excitons, local fields, phonons or spin–orbit coupling", "program": "dft", "known_error": "In our tests on 54 crystals with direct gaps over 1.2 eV, it missed the refractive index measured below the gap by 3% on average, while Abbe numbers were about a quarter too high, and absorption near the edge was often only half the measured."}, "notes": ["If p, d or f levels of Te form a band edge, spin–orbit coupling mixes them, which can shrink the spread between polarisations.", "The onsets share the error of HSE06's gap. In our tests on 150 semiconductors to which it gave 1 to 4 eV, HSE06 missed the measured gap by 0.3 eV on average, and was up to about 1 eV too narrow in ionic ones.", "The remaining notes are on the crystal's structure and ground state.", "The gap in r²SCAN+rVV10 is typically 20 to 30% too narrow, by our tests.", "With spin–orbit coupling a gap in r²SCAN+rVV10 is usually too narrow, so it needn't be nearer the real one than the gap without."], "caution": "Some of these results are doubtful; see the notes after them.", "values": {"refractive_index_at_long_wavelengths": 2.49, "electronic_permittivity": 6.19, "refractive_index_at_589_nm": 2.82, "refractive_index_at_589_nm_by_polarisation": {"across c": 2.8, "along c": 2.86}, "birefringence_at_long_wavelengths": 0.001, "birefringence_at_589_nm": 0.061, "abbe_number": null, "onset_of_direct_absorption_at_1_per_μm_eV": 2.33, "onset_above_band_gap_eV": 0.11, "onset_of_direct_absorption_at_10_per_μm_eV": 2.78, "direct_absorption_at_589_nm_per_μm": 0, "efficiency_of_an_ideal_solar_cell_0.5_μm_thick_by_direct_absorption_percent": 15.8}, "structure": {"cell": {"a": 6.772, "c": 12.32}, "sites": [["Na", "2a", 0, 0, 0], ["Li", "2c", 0, 0.5, 0.25], ["In", "2b", 0, 0, 0.5], ["In", "2d", 0, 0.5, 0.75], ["Te", "8g", 0.2365, 0.2368, 0.3678]], "relaxed_in": "r²SCAN+rVV10", "starting_structure": "a calculated one from the Open Quantum Materials Database"}, "ground_state": {"method": "r²SCAN+rVV10", "program": "dft", "energy_above_hull_meV_per_atom": 25, "magnetic_order": "none"}, "notes_on_the_results": {"notes": ["Every transition is moved up by 0.38 eV, which makes the least direct gap 2.22 eV, as in HSE06. That is also its band gap.", "The transition across r²SCAN+rVV10's least direct gap, at Γ, is allowed: its Kane energy 2|p|²/m is 2.60 eV, as a mean over polarisations (0.00 across c and 7.8 along c). Another strong transition lies only 0.15 eV higher, and isn't counted.", "Some polarisation reaches 1 per μm at 2.24 eV, and at 2.38 eV all of them do, a spread of 0.14 eV. By axis, it is first reached at 2.38 eV across c and 2.24 eV along c.", "Up to 9 eV, the mean ε₂, smoothed by 0.1 eV, has peaks of 5.4 at 3.0 eV and 8.8 at 5.2 eV.", "The mean index rises by 0.3895 from 656 to 486 nm, for an Abbe number of 4.7, which doesn't count, since the crystal absorbs at or near those wavelengths.", "Sunlight (AM1.5G) offers 10.2 mA/cm² above the band gap of 2.22 eV, of which a film 500 nm thick on a mirror, with no reflection at its front, absorbs 8.9. With only the radiative loss of a perfect absorber with that gap, a film's efficiency would be 15.8%.", "Spin–orbit coupling, which is left out, narrows the least direct gap by 0.26 eV, and may move the onsets by as much. The absorption at 589 nm could then be much stronger."]}, "run_times": {"this_property": ["HSE06 single point with band energies (8 atoms, 32 k-points, bands at 4 k-points): 20 s on 16 vCPUs (Intel Xeon).", "r²SCAN+rVV10 single point with independent-particle optics (8 atoms, 4×4×4 k-mesh, 100 bands, k·p interpolation between the k-points): 31 s on 4 vCPUs (AMD EPYC).", "r²SCAN+rVV10 single point with independent-particle optics (8 atoms, 4×4×4 k-mesh, 1 k-point for the optics, 17 empty bands): 26 s on 4 vCPUs (AMD EPYC).", "Together these used 9.1 vCPU-minutes."]}}